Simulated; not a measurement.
{"formula": "ZrTiFe2", "space_group": "Fm-3m", "property": "plasma frequency and Fermi velocity", "method": {"name": "r²SCAN", "program": "The DFT code and BoltzTraP2 26.3.1", "known_error": "In our tests on 28 metals, its plasma frequencies missed the measured ones by 13% in the median and were mostly too high, most of all in the magnets Fe and FeSn, at 1.7 and 2.6 times the measured."}, "notes": ["BoltzTraP2 interpolated the bands from 120 irreducible k-points. The sums over the Fermi surface are at 300 K, without spin–orbit coupling. The plasma frequency is Drude's, unscreened. All electrons are taken to have one mean free path λ, which isn't calculated. Correlations that make electrons heavier are left out.", "These are the figures of the magnetic order that is given, and can change much with that order.", "The remaining notes are on the crystal's structure and ground state.", "r²SCAN puts the magnetic metals Cr, Fe and Co too low in energy beside many of their compounds, so one that has been made can seem unstable, most of all where that element is among its competing phases.", "r²SCAN can give a metal moments that are too large, or that the real one lacks, and can choose the wrong order."], "values": {"plasma_frequency_eV": 5.59, "rms_fermi_velocity_1e5_m_per_s": 5.08, "resistivity_times_mean_free_path_1e-16_ohm_m2": 8.57, "spin_polarisation_of_current_percent": 26}, "structure": {"cell": {"a": 6.238}, "sites": [["Zr", "4a", 0, 0, 0], ["Ti", "4b", 0.5, 0.5, 0.5], ["Fe", "8c", 0.25, 0.25, 0.25]], "relaxed_in": "r²SCAN", "starting_structure": "a calculated one from the Alexandria database"}, "ground_state": {"method": "r²SCAN", "program": "dft", "energy_above_hull_meV_per_atom": 105, "magnetic_order": "ferrimagnetic"}, "notes_on_the_results": {"notes": ["The mean plasma frequency is 4.44 eV for the majority spin and 3.39 eV for the minority spin, which add in squares. In these sums the two spins have 0.27 and 0.43 states per eV and atom, with root-mean-square velocities of 6.54 and 3.91 × 10⁵ m/s. With one relaxation time, the current's spin polarisation is 26%, in favour of the majority spin."]}, "run_times": {"this_property": ["r²SCAN single point with band energies, 2 runs (4 atoms, 3,456 k-points, spin-polarised): 16 s (bands at 120 k-points) and 17 s (bands at 56 k-points) on 4 vCPUs (Intel Xeon).", "r²SCAN single point with band energies (4 atoms, 3,456 k-points, bands at 320 k-points, spin-polarised): 12 s on 16 vCPUs (Intel Xeon).", "BoltzTraP2, band interpolation and Boltzmann transport, 2 runs (4 atoms, 7 bands): 8 s (56 irreducible k-points) and 8 s (120 irreducible k-points) on 4 vCPUs (AMD EPYC).", "Together these used 6.5 vCPU-minutes."]}}